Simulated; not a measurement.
{"material": "amorphous Hf₄₂Zr₃₉Al₁₉ oxide", "family": "amorphous high-κ oxides", "design": {"base": "Hf", "second": "Al", "second_percent": 19, "third": "Zr", "third_percent": 39, "fourth": null, "fourth_percent": 0, "nitrogen": 0}, "nominal_atomic_percent": {"Al": 6.54, "Hf": 14.46, "O": 65.58, "Zr": 13.43}, "method": "One cell of this glass, which learned potentials quenched from the melt and DFT then relaxed. One cell's values scatter about the glass's. Springs kept the hot anions from pairing. So fast a quench leaves more disorder than a real glass has, and the composition may really crystallise or unmix. VASP then calculated the cells in r²SCAN+rVV10 at one k-point, without spin. A cell counts as relaxed if no force is over 0.15 eV/Å. A learned potential proposes how the ions follow a strain or a field, and directions in which it slides are pinned. That can leave one cell's modulus a fifth too high. The moduli are Voigt's averages, an upper bound. Neighbours are counted within 1.32 times the cation's usual distance to its three nearest anions, and their means are over the cations. The mean bond length averages each kind of bond's median. The formation energy is from the elements' crystals and molecules, whose runs had their own cutoff and k-meshes, with no correction. The electrons' responses are plain r²SCAN's. The spectrum is of independent electrons on a finer mesh, with the empty bands raised by HSE06's shift. Tauc's line is fitted where α is 30,000 to 200,000 per cm, and no gap is given where it ends well below the cells' lowest transitions. The index is at 633 nm, from ε∞ in a finite field, with that spectrum's dispersion.", "check_against_measurements": {"summary": "Against measurements on dense films and bulk glasses of oxides and oxynitrides, this method's mean error, and its root-mean-square error in a change, were: density 1% low and 5% (45 cases); Young's modulus 18% low and 21% (29 cases); index 1% high and 3% (34 cases); dielectric constant κ 3% low and 37% (76 cases); Tauc gap 13% low and 23% (31 cases, and 1 with no value). Over amorphous materials of all sorts, they were 1% high and 2% for 50 bond lengths, and 1% high and 13% for 53 coordination numbers. No formation energy or thermal conductivity was compared.", "properties": {"density": {"bar": "met", "least_change_taken_as_resolved": "12%"}, "Young's modulus": {"bar": "missed, with an error in a change of 21% (23% among films), against a bar of 11% and 64% for predicting no change", "least_change_taken_as_resolved": "26%"}, "refractive index": {"bar": "missed, with an error in a change of 4.1% among films, against a bar of 3.5% and 19% for predicting no change", "least_change_taken_as_resolved": "7%"}, "dielectric constant κ": {"bar": "missed, with an error in a change of 37% (45% among films), against a bar of 15% and 90% for predicting no change", "least_change_taken_as_resolved": "57%"}, "Tauc gap": {"bar": "missed, with an error in a change of 23%, against a bar of 9% and 39% for predicting no change", "least_change_taken_as_resolved": "26%"}, "mean bond length": {"bar": "missed, with an error in a change of 2.7% among films, against a bar of 2% and 22% for predicting no change", "least_change_taken_as_resolved": "4%"}, "mean coordination number": {"bar": "missed, with an error in a change of 13% (15% among films), against a bar of 10% and 69% for predicting no change", "least_change_taken_as_resolved": "17%"}}}, "known_limit": "In the comparison with measurements, five of nine films with much La or Zr had a calculated κ of 1.6 to 1.8 times the measured one, though two of LaLuO₃ had a third too little. So a rise in κ that comes from adding either may not be real.", "atoms_in_the_cell": {"Al": 6, "Hf": 14, "O": 63, "Zr": 13}, "density_g_per_cm3": 7.401, "youngs_modulus_gpa": 158.774, "mean_coordination": 6.515, "mean_bond_length_angstrom": 2.091, "formation_energy_ev_per_atom": -3.646, "static_dielectric_constant": 24.272, "refractive_index": 2.136, "tauc_gap_ev": 5.175, "bulk_modulus_gpa": 140.893, "shear_modulus_gpa": 60.5, "electronic_dielectric_constant": 4.426, "hse06_gap_between_levels_at_gamma_ev": 4.946, "failures": [], "structure_from_the_learned_potential": {"cubic_cell_side_angstrom": 10.341, "positions_angstrom": {"Al": [[6.227, 2.133, 4.136], [5.004, 9.805, 2.927], [6.608, 5.584, 9.476], [9.04, 3.913, 9.449], [5.424, 6.551, 7.318], [3.639, 9.052, 7.821]], "Hf": [[4.706, 6.676, 1.25], [7.666, 4.521, 2.15], [8.296, 10.08, 2.378], [9.1, 1.313, 5.267], [6.164, 9.216, 10.178], [9.406, 7.844, 4.958], [1.345, 5.348, 1.416], [10.072, 2.42, 1.529], [1.023, 2.875, 7.566], [1.425, 8.233, 10.14], [8.987, 7.203, 1.206], [2.999, 2.691, 2.635], [6.138, 2.153, 7.673], [3.438, 0.784, 5.403]], "O": [[4.171, 1.625, 1.364], [10.057, 4.617, 8.038], [2.257, 7.897, 8.308], [8.181, 5.513, 0.044], [6.278, 3.088, 2.651], [4.765, 2.218, 9.374], [0.163, 8.669, 1.554], [6.648, 6.313, 2.174], [7.052, 5.995, 7.779], [1.552, 1.491, 1.348], [4.449, 9.736, 9.303], [2.84, 2.345, 6.431], [2.423, 9.632, 0.765], [8.448, 8.164, 3.145], [9.644, 5.878, 5.582], [3.255, 9.333, 3.365], [7.57, 5.13, 4.254], [9.164, 0.746, 0.813], [9.933, 0.653, 3.321], [0.132, 3.989, 0.362], [9.78, 2.178, 8.845], [1.153, 3.638, 2.747], [2.733, 6.367, 5.918], [7.856, 1.032, 7.032], [5.833, 8.888, 4.24], [0.46, 1.125, 6.472], [5.101, 8.246, 7.129], [9.021, 3.162, 3.125], [0.863, 8.645, 4.227], [7.486, 0.844, 4.104], [8.091, 3.075, 0.667], [2.162, 1.288, 3.885], [5.008, 8.614, 1.523], [4.294, 6.68, 3.285], [0.17, 7.755, 6.764], [8.034, 8.871, 0.633], [4.817, 1.074, 3.91], [1.486, 6.102, 3.366], [2.353, 4.672, 7.939], [6.388, 0.288, 1.737], [5.384, 5.722, 5.738], [2.414, 0.126, 8.208], [9.505, 5.636, 2.449], [2.814, 9.291, 6.077], [4.618, 5.849, 8.725], [0.251, 6.608, 0.074], [6.568, 2.964, 5.678], [3.055, 4.26, 1.045], [1.308, 4.238, 5.759], [6.845, 0.991, 9.573], [7.476, 7.565, 5.692], [6.062, 7.203, 10.101], [2.715, 6.85, 0.773], [7.369, 9.187, 8.36], [9.258, 3.281, 5.739], [7.492, 3.595, 8.334], [5.681, 4.451, 0.278], [5.229, 0.563, 6.61], [4.801, 3.682, 7.409], [9.046, 9.619, 5.819], [3.868, 3.66, 4.124], [2.189, 2.587, 9.2], [0.026, 9.459, 8.976]], "Zr": [[3.794, 4.087, 9.294], [6.079, 2.24, 0.701], [3.545, 4.351, 5.935], [6.824, 9.445, 6.453], [6.231, 6.872, 4.148], [1.424, 10.036, 2.611], [3.039, 0.94, 10.014], [0.967, 5.946, 7.091], [0.924, 9.563, 7.109], [7.695, 4.668, 6.275], [2.631, 7.504, 4.274], [10.247, 4.477, 4.206], [8.784, 0.427, 9.091]]}}, "structure_relaxed_by_dft": {"cubic_cell_side_angstrom": 10.289, "positions_angstrom": {"Al": [[6.158, 2.109, 4.154], [4.953, 9.758, 2.861], [6.617, 5.431, 9.37], [9.007, 3.894, 9.446], [5.438, 6.554, 7.286], [3.614, 9.0, 7.755]], "Hf": [[4.715, 6.554, 1.186], [7.615, 4.471, 2.183], [8.258, 10.007, 2.359], [9.029, 1.382, 5.207], [6.135, 9.114, 10.089], [9.348, 7.821, 4.939], [1.334, 5.315, 1.41], [10.028, 2.386, 1.577], [0.967, 2.906, 7.492], [1.383, 8.164, 10.07], [8.868, 7.123, 1.19], [3.01, 2.635, 2.634], [6.118, 2.152, 7.659], [3.392, 0.825, 5.445]], "O": [[4.153, 1.514, 1.368], [9.966, 4.645, 8.02], [2.225, 7.847, 8.233], [8.158, 5.426, 0.059], [6.224, 3.055, 2.67], [4.732, 2.21, 9.346], [0.13, 8.585, 1.568], [6.688, 6.302, 2.135], [7.071, 6.009, 7.716], [1.565, 1.484, 1.341], [4.407, 9.671, 9.252], [2.783, 2.405, 6.409], [2.37, 9.569, 0.717], [8.351, 8.104, 3.137], [9.598, 5.879, 5.562], [3.222, 9.239, 3.235], [7.539, 5.12, 4.242], [9.156, 0.723, 0.807], [9.871, 0.657, 3.292], [0.15, 3.94, 0.385], [9.687, 2.201, 8.786], [1.165, 3.598, 2.763], [2.718, 6.385, 5.906], [7.829, 1.066, 7.003], [5.744, 8.851, 4.213], [0.451, 1.149, 6.398], [5.09, 8.235, 7.091], [8.971, 3.099, 3.217], [0.862, 8.601, 4.253], [7.403, 0.801, 4.118], [8.067, 3.019, 0.733], [2.14, 1.246, 3.883], [5.015, 8.518, 1.478], [4.297, 6.584, 3.219], [0.046, 7.749, 6.809], [8.011, 8.841, 0.597], [4.741, 1.07, 3.899], [1.49, 6.071, 3.351], [2.32, 4.69, 7.941], [6.359, 0.276, 1.733], [5.35, 5.73, 5.71], [2.457, 0.157, 8.037], [9.475, 5.578, 2.442], [2.812, 9.212, 5.974], [4.64, 5.786, 8.668], [0.218, 6.553, 0.075], [6.592, 2.958, 5.664], [3.056, 4.199, 1.063], [1.314, 4.281, 5.748], [6.809, 0.976, 9.526], [7.429, 7.553, 5.655], [6.106, 7.109, 10.011], [2.713, 6.775, 0.708], [7.356, 9.147, 8.282], [9.274, 3.304, 5.802], [7.36, 3.666, 8.443], [5.649, 4.449, 0.353], [5.192, 0.606, 6.582], [4.774, 3.645, 7.367], [9.004, 9.621, 5.749], [3.865, 3.626, 4.13], [2.15, 2.562, 9.126], [0.089, 9.464, 8.909]], "Zr": [[3.744, 4.06, 9.252], [6.041, 2.204, 0.714], [3.536, 4.379, 5.91], [6.806, 9.439, 6.375], [6.206, 6.864, 4.094], [1.4, 9.964, 2.578], [3.009, 0.924, 9.93], [0.957, 5.981, 7.1], [0.917, 9.526, 6.986], [7.71, 4.694, 6.246], [2.664, 7.478, 4.236], [10.229, 4.482, 4.194], [8.754, 0.41, 9.043]]}}, "run_times": ["melt and quench on the learned potential PET-MAD-S 1.6 (with VASP's single points, to correct its pressure), 6 runs (96 to 102 atoms): 10,395 to 15,599 s each on 4 vCPUs (AMD EPYC).", "r²SCAN+rVV10 relaxation in VASP, 6 runs (96 to 102 atoms): 189 to 1,071 s each on 16 vCPUs (AMD EPYC, Intel Xeon).", "r²SCAN response to a field in VASP, 4 runs (96 to 101 atoms): 1,032 to 1,903 s each on 16 vCPUs (AMD EPYC, Intel Xeon).", "r²SCAN+rVV10 force constants in VASP, 4 runs (96 to 101 atoms): 562 to 806 s each on 16 vCPUs (AMD EPYC, Intel Xeon).", "r²SCAN+rVV10 elastic constants in VASP, 5 runs (96 to 102 atoms): 687 to 1,402 s each on 16 vCPUs (AMD EPYC, Intel Xeon).", "HSE06 levels in VASP, 4 runs (96 to 101 atoms): 152 to 308 s each on 16 vCPUs (AMD EPYC, Intel Xeon).", "r²SCAN optical spectrum in VASP, 4 runs (96 to 101 atoms): 414 to 684 s each on 16 vCPUs (AMD EPYC, Intel Xeon).", "r²SCAN+rVV10 elastic constants in VASP, with no result: 1,308 s on 16 vCPUs (AMD EPYC)."]}